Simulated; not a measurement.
{"formula": "C11H5AuCl2F5N", "space_group": "P-1", "property": "spin–orbit splittings at the band edges", "method": {"name": "r²SCAN with spin–orbit coupling", "program": "dft", "known_error": "In our tests on 11 semiconductors with no atom heavier than tellurium, r²SCAN's split-off energies were typically 5% under the measured ones (in Carrier and Wei, arXiv:cond-mat/0403409), while its gaps are usually too narrow, and its spin splittings have had only one test against measurement (Sakano et al., arXiv:1205.3005)."}, "notes": ["The bands, and so the gap, were made self-consistent with spin–orbit coupling, with no atom moved.", "The crystal has an inversion, which with time reversal keeps every level twofold, so no band's spins are split.", "Coordinates of k are in the reciprocal axes of the conventional cell.", "The remaining notes are on the crystal's structure and ground state.", "In a crystal of molecules, the gap in r²SCAN+rVV10 was typically 35 to 45% narrower than by G₀W₀ in our tests."], "caution": "Some of these results are doubtful; see the notes after them.", "structure": {"cell": {"a": 7.505, "b": 7.643, "c": 12.829, "alpha": 82.63, "beta": 75.56, "gamma": 63.09}, "sites": [["N", "2i", 0.1756, 0.2272, 0.1379], ["H", "2i", 0.0053, 0.0833, 0.1257], ["H", "2i", 0.0091, 0.191, 0.4453], ["H", "2i", 0.1112, 0.9435, 0.677], ["H", "2i", 0.2411, 0.3489, 0.3622], ["H", "2i", 0.3382, 0.37, 0.1625], ["Au", "2i", 0.2637, 0.2515, 0.9679], ["C", "2i", 0.0114, 0.8732, 0.7085], ["C", "2i", 0.052, 0.1413, 0.1811], ["C", "2i", 0.0564, 0.2007, 0.3587], ["C", "2i", 0.1852, 0.2884, 0.3131], ["C", "2i", 0.2356, 0.2634, 0.7391], ["C", "2i", 0.2413, 0.3002, 0.2021], ["C", "2i", 0.2973, 0.2707, 0.6279], ["C", "2i", 0.3485, 0.273, 0.807], ["C", "2i", 0.4098, 0.6989, 0.3518], ["C", "2i", 0.4761, 0.2888, 0.5821], ["C", "2i", 0.4739, 0.7073, 0.2408], ["Cl", "2i", 0.238, 0.5577, 0.9834], ["Cl", "2i", 0.2944, 0.9444, 0.948], ["F", "2i", 0.0614, 0.2467, 0.7783], ["F", "2i", 0.1853, 0.2606, 0.5644], ["F", "2i", 0.2377, 0.6798, 0.3954], ["F", "2i", 0.3559, 0.6974, 0.1816], ["F", "2i", 0.4621, 0.7053, 0.5249]], "relaxed_in": "r²SCAN+rVV10", "starting_structure": "a measured one from the Crystallography Open Database"}, "values": {"r²SCAN_gap_without_the_coupling_eV": 2.45, "r²SCAN_gap_with_the_coupling_eV": 2.43, "valence_top_at": "Γ", "conduction_bottom_at": "zone-boundary point k = (0, 0, 0.5)", "valence_spin_splitting_meV": 0, "valence_spin_splitting_coefficient_α_eV_Å": 0, "conduction_spin_splitting_meV": 0, "conduction_spin_splitting_coefficient_α_eV_Å": 0}, "ground_state": {"method": "r²SCAN+rVV10", "program": "dft", "energy_above_hull_meV_per_atom": 318, "magnetic_order": "none"}, "notes_on_the_results": {"notes": ["Without the coupling, the valence edge at Γ has three levels within 194 meV. With it, the second pair of levels there lies 133 meV lower than the first, and the third 252 meV lower. The closest fit to one threefold level has a split-off energy of 134 meV. That doesn't count as a value, since without the coupling another level lies only 23 meV beyond them, and may be among those pairs.", "Without the coupling, the conduction edge isn't a threefold level that lies clear of the other bands, so it gets no split-off energy."]}, "run_times": {"this_property": ["r²SCAN single point, 2 runs (50 atoms): 18 s (18 k-points) and 70 s (75 k-points) on 16 vCPUs (Intel Xeon).", "r²SCAN single point with band energies, 2 runs (50 atoms, 18 k-points): 29 s (bands at 89 k-points) and 44 s (bands at 30 k-points) on 16 vCPUs.", "r²SCAN+SOC single point with band energies (50 atoms, 18 k-points, with a search for the band edges over many further k-points): 40 s on 16 vCPUs (Intel Xeon).", "Together these used 54 vCPU-minutes."]}}